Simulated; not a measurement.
{"step": "Ni(EtCp)2* → Ni(cyclo[C(CHCH3)CHCHCHCH])(EtCp)* + H*", "abbreviations": {"EtCp": "ethylcyclopentadienyl, C7H9"}, "face": "Ni(111)", "about": "Part of a network of reactions for the thermal atomic layer deposition of Ni on itself. The slab was cut from the crystal at rev-vdW-DF2's lattice (a = 3.497 Å), and is 6.1 Å thick, with its lowest 50% of atoms held. It's a magnet in rev-vdW-DF2, with up to 0.7 μB on an atom, and the learned potentials that proposed its structures take no spin. In rev-vdW-DF2's tests of this slab with Cl, CO and an adatom, a finer k-mesh than the energies' moved an energy of adsorption by up to 0.01 eV (0.8%), a wider cell (where the site was the same) by 0.007 eV (0.4%), and more held layers by 0.01 eV (0.6%), where the percentages are of those energies' mean size. r²SCAN+rVV10 makes the clean slab a stronger magnet than rev-vdW-DF2 does (0.81 μB an atom against 0.65), and can stand apart on it: counted from CH₄ and H₂, it puts a C atom 0.48 eV higher, against at most 0.13 on the pure metals without spin.", "method": "Plane-wave PAW DFT in our DFT code. rev-vdW-DF2 made the structures and vibrations, from starts that learned potentials proposed, and r²SCAN+rVV10, optB88-vdW and RPBE are single points on those structures. optB88-vdW is close kin to rev-vdW-DF2, so their agreement shows little, and RPBE has no dispersion, so it binds large fragments too weakly. A star marks what is adsorbed. Each fragment is alone in its cell on a clean face, where a film that grows is crowded and rough. Energies are electronic, with no zero-point energy unless they say so. The slab is Ni100, with its lowest 50 atoms held, in a cell of 1.32 nm² by 25 Å, with a dipole correction. Its k-mesh is 2×2 shifted for structures and 2×2 shifted for energies, which are extrapolated from a Gaussian smearing of 0.2 eV. Each energy had a search for lower electronic states. rev-vdW-DF2's also tested for a magnet, and the other methods have spin only where it found one. Wavenumbers are with the slab held still, so by the reduced mass the stretch of a bond to one of its atoms is too low, by up to about half where that atom is much the lighter. Reactants and products are each at their lowest found, and apart, from runs that aren't among those timed here. For a metal complex that any cycle doses, a whole silane, H2, O2, O3 and N2O, that is only among the forms in which it lands from the gas. Free molecules and solids were relaxed in rev-vdW-DF2 too, in cells and meshes of their own, and each method has one cutoff for them and the slab. Atoms count as bonded within 1.22 times the sum of their covalent radii plus 0.1 Å, and hollows of different stacking aren't told apart.", "search": "The learned potential PET-MAD began 18 scans and 40 guesses with the bonds half made, and refined the lowest, which it also tried at 24 other places. Another learned potential climbed from 32 copies of the lowest tops. DFT tried 4 of the lowest paths, and a lower one may exist. Moves between sites and conformers are taken to be faster than the step. One calculator jumped between all these structures, which is the likely cause of any warning on its trajectory's energy.", "known_errors": ["Against 15 barriers of small molecules on Ru, Rh, Ir and NiAl, derived from measurements (three are those of functionals that match molecular beams, one of them RPBE), the mean absolute error was 0.41 eV (46% of the mean size) in rev-vdW-DF2, 0.50 (55%) in r²SCAN+rVV10, 0.35 (39%) in optB88-vdW and 0.16 (18%) in RPBE. On average rev-vdW-DF2 put the 7 from the gas 0.56 eV (77%) too low, the 5 splittings on the surface 0.29 eV (31%) too low and the 3 recombinations 0.28 eV (22%) too high. In rev-vdW-DF2, 29 differences between them of over 0.2 eV (0.87 on average) were 58% off, and 86% had the right sign. So rev-vdW-DF2 missed our pass mark (0.2 eV and 25%, with differences under 50% off and 85% right in sign). RPBE met it. Trends between faces are barely tested. No measured case had a halogen, a precursor or a large ligand, or was on Mo or a silicide.", "In all 26 whole reactions that were checked against tabulated enthalpies (of metal halides, carbonyls and RuO₄), all four methods put the way from the gaseous precursor to the film too far uphill, by a mean 1.6 to 1.9 eV a molecule (47% to 57% of the mean size). Their spread doesn't show this error, and how it's shared among the steps is unknown.", "A random 162 steps were searched again on PET-MAD alone, about three times as hard and from another seed. In rev-vdW-DF2 its top was over 0.1 eV lower (about 14% of a typical barrier) in 24, and that much higher in 11. Only 10 of the lower ones were converged saddles that lead to the products, and those were at most 0.5 eV lower.", "As a test of the program alone, VASP made r²SCAN+rVV10 single points on the same structures for 1099 steps of smaller fragments without spin. Its barriers differed from our DFT code's by a mean 0.004 eV (0.6% of their mean size), and by at most 0.03."], "outcome": "The top is a saddle that was converged on DFT's forces, with a negative curvature along its mode. DFT relaxations from its two sides gave the structures before and after it. Those could stop at 0.05 eV/Å, so either may be a shelf and no true minimum.", "top_above_the_reactants_eV": {"rev-vdW-DF2": 0.45, "r²SCAN+rVV10": 0.47, "optB88-vdW": 0.59, "RPBE": 0.79, "range": "0.34 eV, 59% of their mean size (0.14 eV without RPBE)"}, "top_above_the_free_molecule_eV": {"rev-vdW-DF2": -1.56, "r²SCAN+rVV10": -1.46, "optB88-vdW": -1.43, "RPBE": 0.92, "range": "2.48 eV, 185% of their mean size (0.13 eV without RPBE)", "signs": "differ, but only by RPBE's"}, "reaction_energy_eV": {"rev-vdW-DF2": -1.76, "r²SCAN+rVV10": -1.85, "optB88-vdW": -1.5, "RPBE": -0.08, "range": "1.77 eV, 136% of their mean size (0.35 eV without RPBE)", "signs": "agree"}, "rates": {"about": "By transition-state theory, at kT/h over the highest in free energy of the top and the two sides, with no tunnelling, diffusion or count of equivalent paths. Where two fragments meet, a constant is per site, and is to be multiplied by both coverages. The adsorbate's atoms vibrate harmonically on a rigid slab, with imaginary modes and those under 50 cm⁻¹ raised to that, which understates the entropy of what is loosely bound.", "°C": [200, 300, 400], "forward": {"rev-vdW-DF2_zero_point_change_to_the_top_eV": -0.17, "rev-vdW-DF2_prefactor_over_the_top_at_300_°C_per_s": "5.7e+12", "log10_rate_constant_per_s": {"rev-vdW-DF2": [9.6, 10.2, 10.7], "r²SCAN+rVV10": [9.4, 10.1, 10.6], "optB88-vdW": [8.2, 9.1, 9.7], "RPBE": [6.1, 7.3, 8.2], "range": [3.5, 2.9, 2.5], "range_without_RPBE": [1.4, 1.1, 1.0]}}, "backward": {"rev-vdW-DF2_zero_point_change_to_the_top_eV": 0.09, "rev-vdW-DF2_prefactor_over_the_top_at_300_°C_per_s": "4.9e+14", "log10_rate_constant_per_s": {"rev-vdW-DF2": [-9.9, -5.6, -2.5], "r²SCAN+rVV10": [-11.0, -6.5, -3.2], "optB88-vdW": [-8.6, -4.4, -1.5], "RPBE": [4.5, 6.3, 7.6], "range": [15.5, 12.8, 10.8], "range_without_RPBE": [2.4, 2.1, 1.7]}}, "from_the_gas": {"about": "Of an ideal gas that is trapped at every collision, and then either leaves or takes this step, on 15 sites a nm².", "collisions_per_site_and_s_at_10_Pa": [5200.0, 4700.0, 4300.0], "log10_chance_per_collision": {"rev-vdW-DF2": [0.0, 0.0, 0.0], "r²SCAN+rVV10": [0.0, 0.0, 0.0], "optB88-vdW": [0.0, 0.0, 0.0], "RPBE": [-14.6, -13.1, -12.0], "range": [14.6, 13.1, 12.0], "range_without_RPBE": [0.0, 0.0, 0.0]}}}, "in_rev-vdW-DF2": {"apart": {"Ni(EtCp)2*": "C to 1 Ni (×2); C to 3 Ni", "Ni(cyclo[C(CHCH3)CHCHCHCH])(EtCp)*": "Ni to 4 Ni; C to 1 Ni (×10)", "H*": "H to 3 Ni"}, "along_the_path": {"before": {"eV_against_the_top_on_the_structures_mesh": -0.46, "parting_C22–H24_Å": 1.12, "bonded": "C to 1 Ni (×2); C to 3 Ni"}, "top": {"eV_against_the_top_on_the_structures_mesh": 0.0, "parting_C22–H24_Å": 1.46, "bonded": "C to 1 Ni (×6); H to 1 Ni"}, "after": {"eV_against_the_top_on_the_structures_mesh": -0.5, "parting_C22–H24_Å": 2.35, "bonded": "C to 1 Ni (×6); H to 3 Ni"}}, "at_the_top": {"bonds_to_the_slab_Å": {"C22–Ni(s)": [2.14], "H24–Ni(s)": [1.57], "C25–Ni(s)": [2.24], "C26–Ni(s)": [2.02], "C28–Ni(s)": [2.18], "C30–Ni(s)": [2.35], "C32–Ni(s)": [2.05]}, "own_bonds_Å": {"C2–C6": 1.53, "Ni1–C9": 2.14, "C6–C9": 1.5, "Ni1–C10": 2.12, "C9–C10": 1.43, "Ni1–C12": 2.11, "C10–C12": 1.43, "Ni1–C14": 2.12, "C12–C14": 1.43, "Ni1–C16": 2.13, "C9–C16": 1.43, "C14–C16": 1.43, "C18–C22": 1.52, "C22–C25": 1.46, "Ni1–C26": 2.35, "C25–C26": 1.48, "Ni1–C28": 2.09, "C26–C28": 1.47, "Ni1–C30": 2.02, "C28–C30": 1.46, "Ni1–C32": 2.19, "C25–C32": 1.47, "C30–C32": 1.46}, "bader_charge_e": -0.08, "bader_charges_e": {"Ni1": 0.62, "C2": 0.03, "C6": 0.07, "C9": -0.08, "C10": -0.12, "C12": -0.12, "C14": -0.12, "C16": -0.12, "C18": 0.03, "C22": -0.06, "C25": -0.11, "C26": -0.14, "C28": -0.18, "C30": -0.18, "C32": -0.17}, "work_function_eV": {"clean": 5.34, "with_it": 3.91}, "d_band_centre_of_the_bonded_atoms_when_clean_eV": -1.46, "moment_of_the_cell_μB": {"clean": 64.57, "with_it": 61.83}, "largest_move_of_a_slab_atom_Å": 0.21, "wavenumbers_cm-1": "835i 31 40 47 61 64 76 81 99 112 143 157 165 205 220 228 243 250 261 268 284 332 380 383 399 413 423 479 564 570 575 602 626 731 738 758 760 771 774 775 815 826 835 852 858 886 939 949 961 967 998 1009 1017 1030 1036 1037 1039 1053 1096 1147 1178 1191 1214 1240 1247 1269 1280 1290 1323 1328 1347 1355 1368 1371 1386 1426 1426 1432 1442 1452 1458 1642 2906 2911 2946 2947 2967 2987 3005 3009 3014 3068 3087 3088 3101 3124 3131 3138 3148", "structure_Å": "Ni1 0.00 0.00 3.89; C2 -0.61 3.68 4.35; H3 0.35 3.94 4.82; H4 -1.18 4.61 4.24; H5 -0.40 3.31 3.33; C6 -1.40 2.66 5.17; H7 -1.64 3.10 6.16; H8 -2.37 2.46 4.69; C9 -0.70 1.35 5.40; C10 -1.33 0.07 5.53; H11 -2.40 -0.11 5.46; C12 -0.33 -0.92 5.75; H13 -0.50 -1.99 5.90; C14 0.94 -0.27 5.77; H15 1.91 -0.74 5.92; C16 0.71 1.13 5.55; H17 1.49 1.89 5.48; C18 1.58 -3.44 3.11; H19 1.59 -4.53 3.21; H20 2.51 -3.15 2.60; H21 1.58 -2.99 4.12; C22 0.35 -2.97 2.35; H23 -0.59 -3.34 2.78; H24 0.35 -3.97 1.29; C25 0.26 -1.54 2.05; C26 1.37 -0.56 2.06; H27 2.35 -0.79 2.48; C28 0.79 0.79 2.12; H29 1.35 1.69 2.37; C30 -0.67 0.66 2.10; H31 -1.39 1.47 2.24; C32 -0.99 -0.76 2.09; H33 -1.96 -1.18 2.39; Ni(s) 0.29 -2.82 0.21; Ni(s) 1.59 -0.68 0.06; Ni(s) 0.30 1.45 0.10; Ni(s) -1.03 -0.70 0.04"}}, "notes": ["Ni(EtCp)2* is taken as it lands from the gas, with no full bond from its Ni to the slab. A form with one may be much lower, and may be the one in which it lands on another face.", "Whatever has over nine atoms other than H is in a wider cell than the rest. Each energy is taken against its own cell's clean slab.", "In RPBE the reactant lies above the free molecule at this structure, so that method's rates here mean little."], "doubts": ["Some of these results are doubtful; see the notes after them."], "notes_on_the_results": {"doubts": ["Ni(cyclo[C(CHCH3)CHCHCHCH])(EtCp)* changes the cell's moment by -3.1 μB in rev-vdW-DF2, but by -0.6 in r²SCAN+rVV10, so their magnetic states may differ.", "Ni(cyclo[C(CHCH3)CHCHCHCH])(EtCp)* has a ring that lies on the slab, and holds its Ni by only one carbon, so it's well on the way to splitting."]}, "run_times": ["a search for a fragment's poses with the learned potential PET-MAD (133 atoms): 2,080 s on 16 vCPUs (AMD EPYC).", "a search for a step's saddles with the learned potential PET-MAD (133 atoms): 2,678 s on 16 vCPUs (Intel Xeon).", "rev-vdW-DF2 search for a saddle and its ends in our DFT code, with the learned potential PET-MAD choosing the steps, 2 runs (133 atoms): 6,536 to 7,827 s each on 16 vCPUs (Intel Xeon).", "rev-vdW-DF2 relaxation of a slab in our DFT code (100 atoms): 535 s on 16 vCPUs (Intel Xeon).", "rev-vdW-DF2 single point on a slab in our DFT code, with a search for lower electronic states, 3 runs (100 to 133 atoms): 339 to 1,284 s each on 16 vCPUs (AMD EPYC, Intel Xeon).", "r²SCAN+rVV10 single point on a slab in our DFT code, with a search for lower electronic states, 2 runs (100 to 133 atoms): 732 to 2,821 s each on 16 vCPUs (Intel Xeon).", "optB88-vdW single point on a slab in our DFT code, with a search for lower electronic states, 2 runs (100 to 133 atoms): 356 to 526 s each on 16 vCPUs (AMD EPYC, Intel Xeon).", "RPBE single point on a slab in our DFT code, with a search for lower electronic states, 2 runs (100 to 133 atoms): 389 to 857 s each on 16 vCPUs (Intel Xeon).", "searches for saddles and their ends with a learned potential, and not DFT (133 atoms): 27 s on one shared H100.", "rev-vdW-DF2 force constants of an adsorbate by finite differences in our DFT code, 6 runs (133 atoms): 1,442 to 5,125 s each on 16 vCPUs (AMD EPYC, Intel Xeon)."]}